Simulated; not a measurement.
{"material": "amorphous Sb₃₀Ge₁₁Se₅₉", "family": "infrared chalcogenide glasses", "design": {"base": "Se", "second": "Sb", "second_percent": 30, "third": "Ge", "third_percent": 11, "fourth": null, "fourth_percent": 0}, "nominal_atomic_percent": {"Ge": 11.0, "Sb": 30.0, "Se": 59.0}, "method": "One cell of this glass, which learned potentials quenched from the melt and DFT then relaxed. One cell's values scatter about the glass's. The melts were cooled under a load, which was chosen to bring six trial glasses near their measured densities. So fast a quench leaves more disorder than a real glass has, and the composition may really crystallise or unmix. VASP then calculated the cells in r²SCAN+rVV10 at one k-point, without spin. A cell counts as relaxed if no force is over 0.15 eV/Å. A learned potential proposes how the ions follow a strain or a field, and directions in which it slides are pinned. That can leave one cell's modulus a fifth too high. The moduli are Voigt's averages, an upper bound. Neighbours are counted within 0.4 Å of the sum of their covalent radii but not across four-membered rings, and their means are over the atoms. The mean bond length averages each kind of bond's median. The formation energy is from the elements' crystals and molecules, whose runs had their own cutoff and k-meshes, with no correction. The electrons' responses are plain r²SCAN's. The spectrum is of independent electrons on a finer mesh, with the empty bands raised by HSE06's shift. Tauc's line is fitted where α is 100,000 to 400,000 per cm. The index is at 1550 nm, from that spectrum alone. The index leaves out the defects' absorption, below the Tauc gap or under 0.25 eV in r²SCAN. A nearly gapless cell's index can be a fifth from the others'.", "check_against_measurements": {"summary": "Against measurements on chalcogenide films and glasses, this method's mean error, and its root-mean-square error in a change, were: density 3% low and 4% (32 cases, and 1 with no value); Young's modulus 14% low and 20% (32 cases); index 7% high and 11% (18 cases); dielectric constant κ 4% high and 24% (8 cases, and 2 with no value); Tauc gap 22% low and 29% (27 cases). Over amorphous materials of all sorts, they were 1% high and 2% for 50 bond lengths, and 1% high and 13% for 53 coordination numbers. Between like materials the Tauc gap did no better than predicting no change. There were too few cases to judge dielectric constant κ. No formation energy or thermal conductivity was compared.", "properties": {"density": {"bar": "met", "least_change_taken_as_resolved": "10%"}, "Young's modulus": {"bar": "missed, with an error in a change of 20%, against a bar of 13% and 44% for predicting no change", "least_change_taken_as_resolved": "22%"}, "refractive index": {"bar": "missed, with an error in a change of 11%, against a bar of 3.5% and 22% for predicting no change", "least_change_taken_as_resolved": "13%"}, "mean bond length": {"bar": "missed, with an error in a change of 2.7% among films, against a bar of 2% and 22% for predicting no change", "least_change_taken_as_resolved": "4%"}, "mean coordination number": {"bar": "missed, with an error in a change of 13% (15% among films), against a bar of 10% and 69% for predicting no change", "least_change_taken_as_resolved": "17%"}}, "failed": {"Tauc gap, between like materials": "an error in a change of 29%, against a bar of 9% and 24% for predicting no change"}}, "atoms_in_the_cell": {"Ge": 11, "Sb": 30, "Se": 59}, "density_g_per_cm3": 4.826, "youngs_modulus_gpa": 17.795, "mean_coordination": 2.56, "mean_bond_length_angstrom": 2.57, "formation_energy_ev_per_atom": -0.169, "static_dielectric_constant": 16.205, "refractive_index": 3.023, "tauc_gap_ev": 1.361, "bulk_modulus_gpa": 13.917, "shear_modulus_gpa": 6.914, "electronic_dielectric_constant": 8.615, "hse06_gap_between_levels_at_gamma_ev": 1.195, "failures": [], "structure_from_the_learned_potential": {"cubic_cell_side_angstrom": 14.484, "positions_angstrom": {"Ge": [[2.129, 1.072, 12.04], [13.457, 6.136, 2.477], [11.07, 2.343, 7.608], [13.059, 12.792, 1.471], [4.238, 11.666, 5.857], [8.797, 12.379, 8.824], [12.636, 7.399, 5.716], [6.847, 10.024, 3.91], [0.652, 12.1, 13.153], [4.729, 7.993, 11.335], [4.312, 4.68, 6.096]], "Sb": [[9.652, 0.561, 1.456], [6.356, 6.728, 4.491], [7.151, 0.702, 0.003], [9.46, 10.33, 11.837], [4.361, 14.052, 0.973], [13.469, 1.669, 10.932], [1.969, 7.586, 5.431], [11.702, 7.176, 11.143], [1.054, 12.539, 6.364], [4.42, 7.487, 0.768], [3.097, 10.642, 9.171], [8.355, 4.112, 7.688], [10.121, 11.456, 3.159], [11.225, 10.013, 8.011], [12.576, 0.662, 4.601], [14.429, 2.397, 7.237], [3.399, 10.053, 14.339], [1.038, 6.928, 11.482], [0.628, 8.248, 2.949], [8.279, 6.214, 11.683], [8.143, 2.577, 12.449], [3.15, 3.552, 14.336], [5.391, 1.761, 7.298], [3.79, 2.434, 3.232], [10.36, 7.854, 2.397], [13.381, 10.651, 10.649], [13.675, 4.385, 9.869], [10.169, 4.32, 1.417], [12.447, 2.135, 2.06], [6.187, 13.38, 10.807]], "Se": [[9.58, 8.87, 9.682], [2.365, 11.504, 4.379], [13.515, 0.384, 0.472], [0.034, 6.15, 6.416], [5.02, 0.177, 3.407], [6.102, 3.284, 5.24], [13.169, 12.901, 12.226], [9.085, 1.914, 6.419], [8.421, 6.301, 1.732], [4.68, 11.506, 1.55], [1.181, 10.202, 11.832], [1.201, 0.707, 9.873], [2.098, 6.518, 1.301], [13.697, 7.866, 9.628], [4.628, 9.822, 7.221], [8.527, 2.667, 2.511], [6.341, 12.154, 4.863], [4.848, 8.725, 3.62], [13.287, 5.326, 12.362], [6.775, 4.654, 13.135], [2.19, 1.539, 1.309], [13.123, 12.699, 3.831], [6.514, 7.209, 10.053], [2.664, 13.374, 12.901], [12.126, 6.926, 0.623], [9.378, 11.417, 6.734], [10.855, 7.451, 7.22], [8.15, 8.508, 5.211], [7.763, 0.021, 9.025], [12.623, 0.622, 8.196], [0.64, 1.182, 5.062], [10.969, 11.886, 0.742], [12.001, 9.401, 12.589], [7.104, 11.074, 9.962], [0.507, 2.441, 13.022], [10.324, 3.621, 9.453], [4.228, 2.113, 12.329], [6.45, 3.216, 9.179], [3.082, 5.496, 4.247], [7.661, 13.159, 12.918], [5.519, 6.495, 6.974], [0.849, 10.4, 7.906], [3.01, 8.022, 9.639], [1.729, 4.819, 10.162], [8.559, 8.199, 13.284], [12.395, 3.598, 6.092], [3.804, 6.443, 12.834], [11.518, 5.995, 4.018], [0.409, 11.381, 0.915], [7.985, 10.492, 1.894], [5.145, 10.087, 12.365], [3.165, 3.13, 7.476], [5.26, 3.614, 1.414], [9.221, 13.846, 3.7], [10.39, 3.372, 13.457], [10.768, 12.415, 10.062], [3.38, 13.405, 7.291], [14.41, 3.95, 2.283], [13.104, 9.419, 4.734]]}}, "structure_relaxed_by_dft": {"cubic_cell_side_angstrom": 14.636, "positions_angstrom": {"Ge": [[2.038, 1.18, 12.168], [13.798, 6.49, 2.267], [11.17, 2.256, 7.675], [13.371, 12.705, 1.557], [4.358, 11.827, 5.998], [8.852, 12.547, 8.957], [12.877, 7.409, 5.686], [6.978, 10.271, 4.087], [0.681, 12.277, 13.237], [4.821, 8.157, 11.526], [4.424, 4.813, 6.159]], "Sb": [[9.812, 0.528, 1.494], [6.458, 6.95, 4.595], [6.6, 0.416, 0.423], [9.502, 10.382, 11.737], [3.826, 14.027, 1.214], [13.513, 1.78, 11.006], [2.04, 7.615, 5.603], [11.543, 7.205, 11.113], [1.159, 12.758, 6.433], [4.665, 7.745, 0.795], [3.108, 10.752, 9.257], [8.406, 3.974, 7.71], [10.37, 11.589, 3.392], [11.352, 9.96, 8.081], [12.567, 0.469, 4.581], [14.552, 2.419, 7.103], [3.643, 10.264, 14.502], [0.931, 7.11, 11.561], [0.851, 8.464, 3.059], [8.122, 5.606, 11.574], [7.501, 2.23, 12.919], [3.154, 3.778, 14.544], [5.319, 1.821, 7.355], [3.641, 2.484, 3.291], [10.521, 7.902, 2.587], [13.646, 10.717, 10.598], [13.698, 4.537, 9.956], [10.317, 4.281, 1.126], [12.428, 1.782, 2.009], [6.28, 13.683, 10.973]], "Se": [[9.434, 8.972, 9.543], [2.516, 11.743, 4.469], [13.833, 0.155, 0.623], [0.074, 6.106, 6.453], [4.836, 0.222, 3.52], [6.153, 3.3, 5.327], [13.314, 12.973, 12.351], [9.187, 1.768, 6.486], [8.663, 6.289, 1.759], [5.114, 11.69, 1.393], [1.233, 10.348, 11.944], [1.111, 0.849, 9.986], [2.361, 6.774, 1.45], [14.027, 8.093, 9.656], [4.649, 9.904, 7.297], [8.899, 2.731, 2.617], [6.445, 12.403, 5.027], [4.995, 8.969, 3.703], [13.166, 5.49, 12.39], [6.64, 4.648, 13.444], [2.048, 1.864, 1.292], [13.412, 12.714, 3.947], [6.613, 7.3, 10.276], [2.675, 13.606, 12.907], [12.319, 7.625, 0.725], [9.717, 11.717, 6.888], [11.032, 7.505, 7.159], [8.2, 8.74, 5.438], [7.933, 0.077, 9.151], [12.821, 0.616, 8.208], [0.531, 1.195, 4.944], [11.211, 11.88, 0.953], [12.032, 9.478, 12.419], [7.058, 11.344, 9.993], [0.329, 2.439, 13.175], [10.347, 3.464, 9.527], [4.067, 2.358, 12.38], [6.482, 3.195, 9.252], [3.266, 5.685, 4.277], [7.632, 13.463, 13.175], [5.669, 6.599, 7.068], [0.903, 10.543, 7.886], [3.077, 8.125, 9.831], [1.595, 4.925, 10.324], [9.566, 7.168, 13.0], [12.407, 3.545, 6.12], [3.838, 6.728, 13.078], [11.931, 6.019, 3.908], [0.562, 11.349, 0.816], [8.202, 10.732, 2.114], [5.392, 10.232, 12.505], [3.187, 3.32, 7.532], [5.237, 3.604, 1.512], [9.584, 14.029, 3.888], [9.999, 2.839, 13.554], [10.626, 12.447, 10.558], [3.48, 13.519, 7.473], [14.581, 4.472, 1.647], [13.386, 9.481, 4.835]]}}, "run_times": ["melt and quench on a learned NEP in LAMMPS, and an anneal on PET-MAD-S 1.6, 6 runs (100 atoms): 703 to 1,019 s each on 4 vCPUs (AMD EPYC, Intel Xeon).", "r²SCAN+rVV10 relaxation in VASP, 6 runs (100 atoms): 694 to 2,453 s each on 16 vCPUs (AMD EPYC, Intel Xeon).", "r²SCAN response to a field in VASP, 4 runs (100 atoms): 1,309 to 2,782 s each on 16 vCPUs (AMD EPYC, Intel Xeon).", "r²SCAN+rVV10 force constants in VASP, 4 runs (100 atoms): 508 to 839 s each on 16 vCPUs (AMD EPYC, Intel Xeon).", "r²SCAN+rVV10 elastic constants in VASP, 6 runs (100 atoms): 622 to 2,221 s each on 16 vCPUs (AMD EPYC, Intel Xeon).", "HSE06 levels in VASP, 4 runs (100 atoms): 199 to 405 s each on 16 vCPUs (AMD EPYC).", "r²SCAN optical spectrum in VASP, 4 runs (100 atoms): 424 to 895 s each on 16 vCPUs (AMD EPYC, Intel Xeon)."]}